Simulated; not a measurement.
{"series": "Guests put into the same voids of amorphous Ni₅₀Zr₅₀, in which only the guest changes", "guest": "Hf", "host": "amorphous Ni₅₀Zr₅₀", "what": "One extra Hf atom, put in turn into each cell's roomiest void and the roomiest that lies 4.5 Å or more from that, and the lowest way that was found out of the place in which it comes to rest. That can be the site of a host atom, which it has pushed away. These are single hops, often uphill or with neighbours moving too, and not a path across the film.", "method": "Plane-wave PAW DFT in our DFT code, in neutral cells at the host's own lattice, with a Gaussian smearing of 0.1 eV and no vibrational terms. r²SCAN relaxed the atoms to about 0.025 eV/Å, and ran climbing-image elastic bands to 0.06, at the one k-point (¼, ¼, ¼) and without the program's default test that a top has only one unstable direction. Its energies are single points with a search for lower electronic states, on a shifted 2×2×2 mesh, with a smooth cutoff centred on 510 eV, and are extrapolated to no smearing. PBEsol and RPBE have the same structures, scaled to the host's volume in that functional, with no relaxation or search of their own, so a very low barrier can come out negative. They start from r²SCAN's state, or for a foreign guest from V to Ni afresh, with a moment on it.", "search": "The learned potential PET-MAD-S 1.6 let the guest fall, up to six times, to any lower state that it found within 2 Å or behind a barrier under 0.3 eV. It then pulled it in up to 16 directions until it rested in a well 2 Å or more away, and relaxed up to six of those paths. r²SCAN ran up to four of the lowest. From r²SCAN's start, another learned potential then made bands to up to 32 points around the guest, and r²SCAN ran up to three of the lowest. Where r²SCAN met a lower start, both searches proposed again from there, for up to six rounds in all. r²SCAN's lowest band from the last start that moves the guest 1.8 Å or more is given, with any that ends in a well preferred. In 1 of the voids a like guest's result pointed to a much lower path or site, so its path, or its whole structure with this guest in its place, was tried too, with more rounds from any lower start. ", "definitions": "The solution energy is the cell's with the guest, less the host's and that of an atom of the guest's element. Where the host relaxed to a lower state once the guest was taken out, that state is the reference (host_settled_by_eV). The barrier is the path's top over its start, and the top over the element is the sum of those two. Any settling of the glass along the path counts in its top and end. An element's reference is its crystal, relaxed in each functional: hexagonal close-packed Hf. A rate is (kT/h) exp(−barrier/kT), with that prefactor assumed, for a guest that is already at the start. It ignores the hop back, and so is no rate of diffusion. Neighbours lie within 0.45 Å of the sum of the two covalent radii. Charges and volumes are Bader's, and are null where the program warned of unstable basins at or beside the guest, and for Be, whose charges proved erratic. Moments are Hirshfeld's, and in a host that is otherwise no magnet a small one on the cell alone may be an artefact. atoms_near lists those within 3.6 Å of the guest, by their x, y and z from it in Å. band is at the one k-point, and gives each image's distance of the guest from its start in Å, and its energy in eV. Of the other bands, an unfinished one was usually stopped as too high, so its top is no saddle, and one to no well ends under 0.05 eV below its top. band's_warnings are the program's own codes. estimated_change_at_a_relaxed_volume_eV comes from the pressures and the bulk modulus, and isn't included in any value.", "lab_check": "This missed its check. In 16 scored cases in glasses of metals alone, the main method's mean barrier was on average 48% from the measured activation energy of diffusion (Hahn et al., 1987; Dörner and Mehrer, 1991; Sharma et al., 1994; Faupel et al., 2003; Rigoni et al., 2024), and too low in all, where our mark was 20%. So these single hops' barriers and rates shouldn't be taken for those of long-range diffusion. Changes between guests in one glass were off by a mean of 0.18 eV, or 65% of their measured size, and 8 of the 8 over 0.3 eV had the right sign. Ag's mean barrier in CuZr was 32% over a doubtful measurement that we had set aside beforehand. No solution energy was checked.", "known_errors": "Sites differ, so in nitrides and carbides a case's mean solution energy has a standard error of about 0.24 eV (34% of its typical size), and its mean barrier one of 0.23 eV (18%). In other hosts those are 0.16 eV (26%) and 0.18 eV (16%). A missed path leaves a barrier too high, and a missed site leaves a solution energy too high and usually its barrier too low. A settling of the glass that no run exposed counts as binding, and leaves a solution energy too low. The later rounds of the search lowered the first round's top by over 0.1 eV in 161 of 791 voids. In 5% of hops the motion across the top is chiefly the host's, so the barrier of the guest's own step may differ. In 15 cases, a search twice as hard from another seed moved 90 solution energies by a mean of 0.24 eV (31% of their mean size): 22 down and 14 up by over 0.1 eV, and at worst by 2.0. It moved 88 barriers by a mean of 0.29 eV (22% of their mean size): 22 down and 24 up by over 0.1 eV, and at worst by 2.5. It moved those 15 cases' mean barriers by a mean of 0.16 eV (12% of their mean size). Going from the one k-point to the mesh moved 1309 barriers of voids and vacancies by a mean of 0.05 eV (5% of their mean size), and a 3×3×3 mesh then moved 16 voids' barriers by a mean of 0.02 eV (1% of their mean size). VASP's r²SCAN, on the same structures, differed from 23 barriers by a mean of 0.005 eV (0.5% of their mean size). The test of a top's order left 13 voids' barriers unchanged, 12 of them in metallic glasses. Three more, in trial cells of nitrides, gave no comparison, as the repeat found a lower start. No larger cell was tried.", "the_host": {"cells": "3 periodic cells with no surface, chosen from four or five for a low energy and no strong Bragg peak, though so small a cell can be partly ordered or demixed. Learned potentials quenched them from the melt (NEP89, under 1 GPa, at about 1, 20 and 30 K/ps). The learned PET-MAD-S 1.6 annealed each briefly and kept whichever of 380 or more local disturbances, swaps of unlike atoms among them, lowered it, and r²SCAN relaxed it to about zero stress. Such a glass can still settle further, and a deposited film can be more porous, less pure or crystalline.", "atoms_in_a_cell": {"Ni": 50, "Zr": 50}, "in_r²SCAN_without_spin": {"density_g_cm3": 7.52, "one_cell's_rough_bulk_modulus_GPa": 140, "states_at_the_Fermi_level_per_eV_and_atom": 0.84, "mean_Bader_charges_e": {"Ni": -1.28, "Zr": 1.28}}}, "over_the_voids": {"solution_energy_eV": {"count": 6, "mean": {"r²SCAN": 0.27, "PBEsol": 0.27, "RPBE": 0.31}, "r²SCAN's_range": [-0.45, 1.06], "r²SCAN's_standard_error": 0.22, "methods'_agreement_beyond_0.05_eV": {"on_each_member's_sign": {"agree": 6, "disagree": 0}, "on_each_pair's_order": {"agree": 14, "disagree": 0, "too_close_to_tell": 1}}}, "barrier_eV": {"count": 6, "mean": {"r²SCAN": 1.13, "PBEsol": 1.11, "RPBE": 1.02}, "r²SCAN's_range": [0.92, 1.52], "r²SCAN's_standard_error": 0.09, "methods'_agreement_beyond_0.05_eV": {"on_each_member's_sign": {"agree": 6, "disagree": 0}, "on_each_pair's_order": {"agree": 13, "disagree": 0, "too_close_to_tell": 2}}}, "top_over_the_element_eV": {"count": 6, "mean": {"r²SCAN": 1.4, "PBEsol": 1.38, "RPBE": 1.32}, "r²SCAN's_range": [2.13], "r²SCAN's_standard_error": 0.22, "methods'_agreement_beyond_0.05_eV": {"on_each_member's_sign": {"agree": 6, "disagree": 0}, "on_each_pair's_order": {"agree": 15, "disagree": 0}}}}, "voids": [{"cell": 1, "solution_energy_eV": {"r²SCAN": -0.45, "PBEsol": -0.38, "RPBE": -0.33}, "end_over_start_eV": {"PBEsol": 0.53, "RPBE": 0.64}, "log10_of_the_hop's_rate_per_s": {"100 °C": {"r²SCAN": -3.3, "PBEsol": -2.7, "RPBE": -1.9, "spread": 1.4}, "400 °C": {"r²SCAN": 4.2, "PBEsol": 4.5, "RPBE": 4.9, "spread": 0.7}}, "in_r²SCAN": {"start's_distance_from_the_void_Å": 1.2, "at_the_start": {"neighbours": {"Ni": {"count": 7, "shortest_Å": 2.48, "mean_Å": 2.78}, "Zr": {"count": 9, "shortest_Å": 3.01, "mean_Å": 3.38}}, "charge_e": 1.24, "volume_Å³": 15.5, "moment_μB": 0.0, "atoms_near": "Ni 2.22 0.29 -1.08; Ni -0.09 -2.43 -0.66; Ni -2.55 0.54 0.44; Ni -1.54 1.46 -1.60; Ni -0.16 0.25 2.70; Zr 2.35 0.22 1.87; Zr -2.23 -1.21 -1.80; Ni -2.39 -2.00 0.60; Zr 0.12 -2.56 1.94; Zr -1.42 2.34 1.74; Ni 1.13 2.62 1.64; Zr 0.47 3.16 -0.96; Zr 0.40 0.79 -3.26; Zr 1.79 -1.96 -2.41"}, "host_atoms_displaced_over_1_Å_at_the_start": {"Ni": 1, "Zr": 1}, "rise_in_the_cell's_pressure_on_insertion_GPa": 1.9, "estimated_change_at_a_relaxed_volume_eV": {"solution_energy": -0.13, "barrier": -0.06}, "at_the_top": {"neighbours": {"Ni": {"count": 7, "shortest_Å": 2.57, "mean_Å": 2.68}, "Zr": {"count": 6, "shortest_Å": 3.0, "mean_Å": 3.18}}, "charge_e": 1.11, "volume_Å³": 15.7, "moment_μB": 0.0, "atoms_near": "Ni 0.85 -1.56 1.85; Ni -0.35 2.54 0.31; Ni 2.03 1.42 0.90; Ni 0.12 0.96 2.47; Ni 0.70 -2.43 -1.13; Ni 1.20 -0.45 -2.45; Ni -1.71 -0.59 2.14; Zr -2.99 -0.13 -0.05; Zr 1.69 2.05 -1.56; Zr -1.12 -2.83 0.69; Zr 3.01 -0.78 -0.66; Zr -1.61 1.57 -2.45; Zr -1.28 -1.38 -2.79"}, "moving_most_across_the_top": "Ni, 2.6 Å from the guest", "at_the_end": {"neighbours": {"Ni": {"count": 7, "shortest_Å": 2.54, "mean_Å": 2.74}, "Zr": {"count": 8, "shortest_Å": 3.07, "mean_Å": 3.35}}, "charge_e": 1.17, "volume_Å³": 15.9, "moment_μB": 0.0}, "jump_Å": 2.27, "neighbours_left_behind": 7, "other_atoms_that_moved_over_1_Å": ["Ni 1.8", "Zr 1.8", "Ni 1.7", "Ni 1.7", "Ni 1.6", "Zr 1.2", "Ni 1.1"], "band": [[0.0, 0.0], [0.4, 0.5], [1.1, 0.78], [1.7, 0.88], [2.0, 0.83], [2.2, 0.85], [2.3, 1.0], [2.4, 1.29], [2.5, 1.17], [2.4, 0.87], [2.3, 0.71]], "other_bands'_tops_eV": ["1.87", "1.91", "2.29 (unfinished)", "2.95 (unfinished)"], "moved_with_spin": false, "rise_in_the_cell's_pressure_from_start_to_top_GPa": 0.37}}, {"cell": 1, "took_the_site_of_a_host_atom": "Zr", "solution_energy_eV": {"r²SCAN": -0.16, "PBEsol": -0.22, "RPBE": -0.17}, "barrier_eV": {"r²SCAN": 1.22, "PBEsol": 1.12}, "top_over_the_element_eV": {"r²SCAN": 1.05, "PBEsol": 0.9, "RPBE": 0.91}, "end_over_start_eV": {"r²SCAN": 0.92, "PBEsol": 0.87, "RPBE": 0.88}, "log10_of_the_hop's_rate_per_s": {"100 °C": {"r²SCAN": -3.5, "PBEsol": -2.2, "RPBE": -1.6, "spread": 1.9}, "400 °C": {"r²SCAN": 4.0, "PBEsol": 4.8, "RPBE": 5.1, "spread": 1.1}}, "in_r²SCAN": {"start's_distance_from_the_void_Å": 4.5, "at_the_start": {"neighbours": {"Ni": {"count": 6, "shortest_Å": 2.44, "mean_Å": 2.66}, "Zr": {"count": 9, "shortest_Å": 2.93, "mean_Å": 3.4}}, "volume_Å³": 16.1, "moment_μB": 0.0, "atoms_near": "Ni -1.82 -1.01 -1.27; Ni -1.39 0.41 2.06; Ni 0.65 -0.03 -2.51; Ni 1.34 -2.05 1.17; Ni 2.48 -1.01 -0.85; Ni -2.43 1.46 -0.32; Zr 0.98 1.97 1.93; Zr 0.46 2.90 -0.91; Zr 0.70 -2.70 -1.40; Zr -1.27 -2.76 1.24; Zr -1.57 1.51 -2.79; Zr 0.40 -0.88 3.44; Zr -3.48 -0.69 0.62"}, "host_atoms_displaced_over_1_Å_at_the_start": {"Ni": 1, "Zr": 2}, "rise_in_the_cell's_pressure_on_insertion_GPa": 1.83, "estimated_change_at_a_relaxed_volume_eV": {"solution_energy": -0.12, "barrier": -0.03}, "at_the_top": {"neighbours": {"Ni": {"count": 5, "shortest_Å": 2.49, "mean_Å": 2.82}, "Zr": {"count": 9, "shortest_Å": 2.93, "mean_Å": 3.24}}, "charge_e": 0.68, "volume_Å³": 18.2, "moment_μB": 0.0}, "moving_most_across_the_top": "Zr, 3.0 Å from the guest", "at_the_end": {"neighbours": {"Ni": {"count": 5, "shortest_Å": 2.63, "mean_Å": 2.88}, "Zr": {"count": 9, "shortest_Å": 2.83, "mean_Å": 3.15}}, "charge_e": 0.53, "volume_Å³": 18.4, "moment_μB": 0.0}, "jump_Å": 2.48, "neighbours_left_behind": 7, "other_atoms_that_moved_over_1_Å": ["Ni 2.7", "Zr 2.7", "Ni 2.2", "Zr 1.5"], "band": [[0.0, 0.0], [0.1, 0.17], [0.1, 0.45], [0.4, 0.67], [0.9, 0.94], [1.2, 1.08], [1.8, 1.23], [2.2, 1.27], [2.4, 1.2], [2.5], [2.5, 0.95]], "other_bands'_tops_eV": ["1.91", "2.07 (unfinished)", "2.39 (unfinished)", "2.48 (unfinished)"], "moved_with_spin": false, "rise_in_the_cell's_pressure_from_start_to_top_GPa": 0.2}}, {"cell": 2, "took_the_site_of_a_host_atom": "Ni", "solution_energy_eV": {"r²SCAN": 0.26, "PBEsol": 0.3, "RPBE": 0.36}, "barrier_eV": {"r²SCAN": 1.03, "PBEsol": 1.02, "RPBE": 0.89}, "top_over_the_element_eV": {"r²SCAN": 1.28, "PBEsol": 1.32, "RPBE": 1.25}, "end_over_start_eV": {"r²SCAN": 0.61, "PBEsol": 0.63, "RPBE": 0.5}, "log10_of_the_hop's_rate_per_s": {"100 °C": {"r²SCAN": -1.0, "PBEsol": -0.9, "RPBE": 0.9, "spread": 1.9}, "400 °C": {"r²SCAN": 5.5, "PBEsol": 5.5, "RPBE": 6.5, "spread": 1.0}}, "in_r²SCAN": {"start's_distance_from_the_void_Å": 1.8, "at_the_start": {"neighbours": {"Ni": {"count": 4, "shortest_Å": 2.49, "mean_Å": 2.68}, "Zr": {"count": 8, "shortest_Å": 2.87, "mean_Å": 3.13}}, "charge_e": 0.65, "volume_Å³": 18.2, "moment_μB": 0.0}, "host_atoms_displaced_over_1_Å_at_the_start": {"Ni": 1}, "rise_in_the_cell's_pressure_on_insertion_GPa": 1.88, "estimated_change_at_a_relaxed_volume_eV": {"solution_energy": -0.13, "barrier": -0.05}, "at_the_top": {"neighbours": {"Ni": {"count": 6, "shortest_Å": 2.59, "mean_Å": 2.75}, "Zr": {"count": 8, "shortest_Å": 2.95, "mean_Å": 3.28}}, "charge_e": 1.14, "volume_Å³": 16.9, "moment_μB": 0.0, "atoms_near": "Ni -0.10 -2.56 0.41; Ni 2.62 0.35 -0.46; Ni -1.66 -1.15 1.76; Ni 2.06 -1.27 1.38; Ni -1.67 1.58 -1.56; Zr 1.77 1.58 1.75; Ni -1.29 1.37 2.28; Zr -3.08 0.39 0.53; Zr -0.73 -0.73 -2.98; Zr -0.67 3.21 0.23; Zr 0.68 2.16 -2.47; Zr 0.37 -1.09 3.15; Zr 2.04 -2.60 -1.03; Zr -2.43 -2.49 -0.56; Ni 2.16 2.82 -0.47"}, "moving_most_across_the_top": "Ni, 2.7 Å from the guest", "at_the_end": {"neighbours": {"Ni": {"count": 6, "shortest_Å": 2.5, "mean_Å": 2.72}, "Zr": {"count": 8, "shortest_Å": 2.95, "mean_Å": 3.25}}, "charge_e": 1.05, "volume_Å³": 16.5, "moment_μB": 0.0}, "jump_Å": 2.18, "neighbours_left_behind": 5, "other_atoms_that_moved_over_1_Å": ["Ni 4.8", "Ni 2.3", "Zr 2.2", "Zr 1.3"], "band": [[0.0, 0.0], [0.4, 0.59], [0.9, 0.93], [1.5, 0.85], [1.8, 0.87], [2.1, 1.0], [2.3, 0.83], [2.3, 0.52], [2.2, 0.55], [2.3, 0.89], [2.2, 0.72]], "band's_warnings": ["neb_end_point"], "other_bands'_tops_eV": ["1.76", "1.78", "1.83", "2.04", "2.59 (unfinished)"], "proposed_paths_that_gave_no_band": 1, "moved_with_spin": false, "rise_in_the_cell's_pressure_from_start_to_top_GPa": 0.34}}, {"cell": 2, "took_the_site_of_a_host_atom": "Zr", "doubts": ["Some of these results are doubtful; see the notes after them."], "solution_energy_eV": {"r²SCAN": 0.61, "PBEsol": 0.71, "RPBE": 0.67}, "barrier_eV": {"r²SCAN": 1.52, "PBEsol": 1.54, "RPBE": 1.42}, "top_over_the_element_eV": {"r²SCAN": 2.13, "PBEsol": 2.25, "RPBE": 2.09}, "end_over_start_eV": {"r²SCAN": 1.11, "PBEsol": 1.04, "RPBE": 1.06}, "log10_of_the_hop's_rate_per_s": {"100 °C": {"r²SCAN": -7.6, "PBEsol": -7.9, "RPBE": -6.3, "spread": 1.6}, "400 °C": {"r²SCAN": 1.8, "PBEsol": 1.6, "RPBE": 2.5, "spread": 0.9}}, "in_r²SCAN": {"start's_distance_from_the_void_Å": 2.0, "at_the_start": {"neighbours": {"Ni": {"count": 5, "shortest_Å": 2.56, "mean_Å": 2.77}, "Zr": {"count": 10, "shortest_Å": 3.02, "mean_Å": 3.38}}, "charge_e": 0.91, "volume_Å³": 18.7, "moment_μB": 0.0, "atoms_near": "Ni 0.13 2.42 -0.83; Ni -0.07 -1.85 1.84; Ni -1.19 0.54 2.30; Ni 1.93 1.00 -2.07; Zr 2.62 -0.93 1.20; Ni 1.56 -2.58 -0.31; Zr -2.22 -1.25 -1.94; Zr 1.21 -1.60 -2.55; Zr 2.43 2.15 0.28; Zr -0.39 1.17 -3.13; Zr -2.40 2.26 -0.81; Zr -2.72 -1.41 1.46; Zr -0.52 3.13 1.62"}, "host_atoms_displaced_over_1_Å_at_the_start": {"Ni": 2, "Zr": 1}, "rise_in_the_cell's_pressure_on_insertion_GPa": 2.21, "estimated_change_at_a_relaxed_volume_eV": {"solution_energy": -0.18, "barrier": -0.04}, "at_the_top": {"neighbours": {"Ni": {"count": 5, "shortest_Å": 2.49, "mean_Å": 2.86}, "Zr": {"count": 9, "shortest_Å": 3.01, "mean_Å": 3.25}}, "charge_e": 0.91, "volume_Å³": 18.0, "moment_μB": 0.0, "atoms_near": "Ni 1.35 -1.39 -1.56; Ni -1.01 2.38 -0.12; Ni 2.10 0.36 1.85; Zr -1.62 1.46 2.07; Ni -1.95 -1.17 2.04; Zr -3.04 0.27 -0.59; Zr 2.99 0.75 -0.52; Zr -1.66 -2.68 -0.44; Zr -0.95 -0.79 -2.95; Zr 2.34 -2.15 0.81; Ni -1.62 1.74 -2.31; Zr 0.33 -0.90 3.28; Zr 1.23 1.68 -2.74; Zr 1.49 2.87 1.38"}, "moving_most_across_the_top": "Ni, 3.6 Å from the guest", "at_the_end": {"neighbours": {"Ni": {"count": 6, "shortest_Å": 2.52, "mean_Å": 2.84}, "Zr": {"count": 9, "shortest_Å": 3.01, "mean_Å": 3.27}}, "charge_e": 0.95, "volume_Å³": 17.3, "moment_μB": 0.0}, "jump_Å": 2.2, "neighbours_left_behind": 5, "other_atoms_that_moved_over_1_Å": ["Ni 2.5", "Ni 2.3", "Ni 2.1", "Zr 2.1", "Zr 1.7", "Ni 1.7", "Zr 1.5", "Ni 1.5", "Zr 1.2", "Ni 1.1", "Ni 1.0"], "band": [[0.0, 0.0], [0.1, 0.42], [0.3, 0.79], [0.5, 1.23], [0.6, 1.11], [0.8, 1.13], [1.1, 1.13], [1.7], [1.9, 1.55], [2.1, 1.46], [2.2, 1.21]], "other_bands'_tops_eV": ["1.76 (unfinished)", "2.61 (unfinished)"], "moved_with_spin": false, "rise_in_the_cell's_pressure_from_start_to_top_GPa": 0.21}, "notes_on_the_results": {"doubts": ["The motion across the top is chiefly that of other atoms, so the barrier of the hopping atom's own step may differ."]}}, {"cell": 3, "took_the_site_of_a_host_atom": "Ni", "solution_energy_eV": {"r²SCAN": 1.06, "PBEsol": 0.9, "RPBE": 1.0}, "barrier_eV": {"r²SCAN": 0.93, "PBEsol": 0.95, "RPBE": 0.81}, "top_over_the_element_eV": {"r²SCAN": 1.99, "PBEsol": 1.84, "RPBE": 1.81}, "end_over_start_eV": {"r²SCAN": 0.53, "PBEsol": 0.55, "RPBE": 0.47}, "log10_of_the_hop's_rate_per_s": {"100 °C": {"r²SCAN": 0.3, "PBEsol": 0.1, "RPBE": 1.9, "spread": 1.8}, "400 °C": {"r²SCAN": 6.2, "PBEsol": 6.1, "RPBE": 7.1, "spread": 1.0}}, "in_r²SCAN": {"start's_distance_from_the_void_Å": 2.4, "at_the_start": {"neighbours": {"Ni": {"count": 5, "shortest_Å": 2.45, "mean_Å": 2.65}, "Zr": {"count": 7, "shortest_Å": 2.94, "mean_Å": 3.09}}, "charge_e": 0.73, "volume_Å³": 17.9, "moment_μB": 0.0, "atoms_near": "Ni 1.52 1.00 -1.65; Ni 0.02 -2.54 -0.55; Ni -0.88 2.08 1.43; Ni -2.00 -1.38 -1.17; Ni -2.59 0.97 -0.50; Zr -2.20 -1.27 1.48; Zr -1.30 0.33 -2.74; Zr 1.78 -2.06 1.38; Zr -0.77 2.80 -0.99; Zr 1.91 2.17 1.12; Zr 0.02 0.40 3.18; Zr 2.01 -1.47 -2.04"}, "host_atoms_displaced_over_1_Å_at_the_start": {"Ni": 2}, "rise_in_the_cell's_pressure_on_insertion_GPa": 1.99, "estimated_change_at_a_relaxed_volume_eV": {"solution_energy": -0.14, "barrier": -0.06}, "at_the_top": {"neighbours": {"Ni": {"count": 5, "shortest_Å": 2.53, "mean_Å": 2.88}, "Zr": {"count": 9, "shortest_Å": 2.94, "mean_Å": 3.26}}, "charge_e": 0.83, "volume_Å³": 17.8, "moment_μB": 0.0, "atoms_near": "Ni 1.20 0.86 -2.05; Ni -0.91 2.23 1.08; Ni 0.69 -1.56 2.08; Zr 1.63 2.45 0.18; Zr 1.19 -2.70 -0.24; Zr -2.51 -1.56 -0.22; Zr -1.33 0.36 2.79; Zr -1.20 2.56 -1.34; Zr 2.91 -0.15 1.38; Zr -1.04 -0.12 -3.05; Ni 1.20 1.48 2.62; Ni -0.83 -2.62 -1.87; Ni -3.10 0.49 -1.66"}, "moving_most_across_the_top": "Zr, 3.1 Å from the guest", "at_the_end": {"neighbours": {"Ni": {"count": 4, "shortest_Å": 2.53, "mean_Å": 2.63}, "Zr": {"count": 10, "shortest_Å": 3.05, "mean_Å": 3.32}}, "charge_e": 0.93, "volume_Å³": 17.5, "moment_μB": 0.0}, "jump_Å": 2.19, "neighbours_left_behind": 4, "other_atoms_that_moved_over_1_Å": ["Zr 2.2", "Ni 1.9", "Zr 1.7", "Ni 1.3", "Zr 1.3", "Ni 1.3", "Ni 1.2", "Zr 1.2", "Zr 1.1", "Ni 1.1", "Ni 1.1", "Ni 1.1", "Ni 1.1", "Ni 1.1", "Ni 1.0"], "band": [[0.0, 0.0], [0.3, 0.35], [0.7, 0.68], [0.9, 0.77], [1.0, 0.92], [1.1, 0.95], [1.2], [1.4, 0.99], [1.8, 0.86], [2.0, 0.79], [2.2, 0.69]], "other_bands'_tops_eV": ["1.47 (unfinished)", "1.84 (unfinished)", "1.89 (unfinished)"], "moved_with_spin": false, "rise_in_the_cell's_pressure_from_start_to_top_GPa": 0.38}}, {"cell": 3, "took_the_site_of_a_host_atom": "Ni", "solution_energy_eV": {"r²SCAN": 0.28, "PBEsol": 0.31, "RPBE": 0.32}, "barrier_eV": {"r²SCAN": 0.92, "PBEsol": 0.87, "RPBE": 0.81}, "top_over_the_element_eV": {"PBEsol": 1.18, "RPBE": 1.13}, "end_over_start_eV": {"r²SCAN": 0.33, "PBEsol": 0.24, "RPBE": 0.16}, "log10_of_the_hop's_rate_per_s": {"100 °C": {"r²SCAN": 0.5, "PBEsol": 1.1, "RPBE": 2.0, "spread": 1.5}, "400 °C": {"r²SCAN": 6.3, "PBEsol": 6.6, "RPBE": 7.1, "spread": 0.8}}, "host_settled_by_eV": {"r²SCAN": 0.12}, "in_r²SCAN": {"start's_distance_from_the_void_Å": 1.5, "at_the_start": {"neighbours": {"Ni": {"count": 6, "shortest_Å": 2.48, "mean_Å": 2.67}, "Zr": {"count": 7, "shortest_Å": 2.88, "mean_Å": 3.19}}, "charge_e": 1.08, "volume_Å³": 15.4, "moment_μB": 0.0, "atoms_near": "Ni 1.79 -1.59 -0.66; Ni -1.01 1.46 -1.75; Ni 0.48 1.10 2.29; Ni 2.42 0.94 0.05; Zr -0.11 -2.74 0.85; Ni -0.94 -0.95 2.56; Zr -2.05 1.42 1.59; Ni -2.52 -1.44 0.66; Zr 0.34 3.00 0.07; Zr -0.47 -1.81 -2.52; Zr 1.65 1.17 -2.58; Zr -3.11 0.04 -1.32"}, "host_atoms_displaced_over_1_Å_at_the_start": {"Ni": 1, "Zr": 1}, "rise_in_the_cell's_pressure_on_insertion_GPa": 2.0, "estimated_change_at_a_relaxed_volume_eV": {"solution_energy": -0.15, "barrier": -0.05}, "at_the_top": {"neighbours": {"Ni": {"count": 3, "shortest_Å": 2.36, "mean_Å": 2.54}, "Zr": {"count": 9, "shortest_Å": 2.99, "mean_Å": 3.25}}, "charge_e": 0.64, "volume_Å³": 18.9, "moment_μB": 0.0, "atoms_near": "Ni -0.67 2.22 -0.47; Ni 1.31 0.24 2.01; Ni -1.99 -0.90 1.81; Zr 0.49 -2.18 1.98; Zr -0.39 -1.86 -2.33; Zr -2.95 0.65 -0.06; Zr 2.71 -1.43 -0.76; Zr 2.25 1.79 -1.36; Zr -1.00 1.04 -2.90; Zr -1.40 1.73 2.59; Ni 3.09 1.34 1.02; Ni -2.77 -1.04 -1.98"}, "moving_most_across_the_top": "the guest", "at_the_end": {"neighbours": {"Ni": {"count": 6, "shortest_Å": 2.51, "mean_Å": 2.95}, "Zr": {"count": 9, "shortest_Å": 2.89, "mean_Å": 3.19}}, "charge_e": 0.83, "volume_Å³": 17.3, "moment_μB": 0.0}, "jump_Å": 2.32, "neighbours_left_behind": 5, "other_atoms_that_moved_over_1_Å": ["Zr 2.1", "Ni 2.1", "Ni 1.7", "Zr 1.2"], "band": [[0.0, 0.0], [0.1, 0.24], [0.3, 0.66], [0.4, 0.21], [0.7, 0.51], [1.1, 0.8], [1.4, 0.86], [1.8, 0.83], [2.0, 0.63], [2.1, 0.4], [2.3, 0.27]], "other_bands'_tops_eV": ["1.45", "1.71", "1.71 (unfinished)", "1.80 (unfinished)"], "moved_with_spin": false, "rise_in_the_cell's_pressure_from_start_to_top_GPa": 0.29}}], "run_times": ["a search for paths on the learned potential PET-MAD-S 1.6 (101 atoms): 5,882 s on 16 vCPUs (AMD EPYC).", "r²SCAN relaxations and elastic bands in our DFT code, for a guest in a void, 12 runs (101 atoms): 46 to 148 s each on one H100.", "searches for saddles and their ends with a learned potential, and not DFT, 6 runs (101 atoms): 19 to 88 s each on one shared H100.", "searches for lower electronic states, and single points in r²SCAN, PBEsol and RPBE, in our DFT code, 7 runs (100 to 101 atoms): 48 to 153 s each on one H100.", "r²SCAN relaxation of an element's crystal in our DFT code (2 atoms): 15 s on 8 vCPUs (AMD EPYC).", "PBEsol relaxation of an element's crystal in our DFT code (2 atoms): 10 s on 8 vCPUs (AMD EPYC).", "RPBE relaxation of an element's crystal in our DFT code (2 atoms): 11 s on 8 vCPUs (AMD EPYC).", "searches for lower electronic states, and single points in r²SCAN, PBEsol and RPBE, in our DFT code, 3 runs (100 atoms): 38 to 57 s each on one H200."]}